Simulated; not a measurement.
{"formula": "YFe4Si", "space_group": "Cmmm", "property": "relaxed structure and formation energy", "method": {"name": "r²SCAN", "program": "dft", "known_error": "On magnetic metals in our tests, it missed measured formation enthalpies by 0.08 eV per atom and volumes by 2% on average. Its competing phases and elements may have used one too. Put on one zero, their energies agreed within 0.13 meV per atom in nine of ten, but about one magnetic run in fifty ended in another state."}, "notes": ["A learned potential took the relaxation's first steps, and DFT finished it. No distortion of lower symmetry was looked for, except any that an order of spins or orbitals brings, so the crystal may be unstable against one.", "The hull is built from a list of measured and predicted phases of these elements, in the same method. Most of those were relaxed by a learned potential and then loosely by DFT, which in a few left the potential's cell as it was.", "In our tests the cohesive energies of 22 transition metals missed by 0.4 eV per atom on average, and a compound carries its elements' errors in proportion.", "The states at the Fermi level are averaged over about 0.1 eV.", "A label such as Fe1 counts that element's sites, in the structure's order.", "The formation energy is relative to hcp Y (ferromagnetic in r²SCAN, unlike the real metal; the moments lower it by about 40 meV per atom), ferromagnetic bcc Fe and diamond Si.", "Our list of phases has no other structure of this formula, so none was compared.", "r²SCAN puts the magnetic metals Cr, Fe and Co too low in energy beside many of their compounds, so one that has been made can seem unstable, most of all where that element is among its competing phases. In our tests, the formation energies of CoSb, Co₂P, Zr₂Co, HfCo₂, FeGe, FeSi and Cr₃Si lay about 0.1 to 0.2 eV per atom above measured ones, but those of Pt's alloys with Cr or Fe (CrPt₃, FePt, FePt₃ and Fe₃Pt) lay about as far below.", "r²SCAN can give a metal moments that are too large, or that the real one lacks, and can choose the wrong order."], "structure": {"cell": {"a": 5.047, "b": 8.717, "c": 3.978}, "sites": [["Y", "2a", 0, 0, 0], ["Fe", "4f", 0.25, 0.25, 0.5], ["Fe", "4i", 0, 0.3308, 0], ["Si", "2c", 0.5, 0, 0.5]], "relaxed_in": "r²SCAN", "before_relaxation": {"source": "a guess, made by putting other elements into another crystal's structure, and relaxing or resizing it with learned potentials", "space_group": "Cmmm", "cell": {"a": 5.055, "b": 8.721, "c": 3.955}, "sites": [["Y", "2a", 0, 0, 0], ["Fe", "4f", 0.25, 0.25, 0.5], ["Fe", "4i", 0, 0.3322, 0], ["Si", "2c", 0.5, 0, 0.5]]}}, "values": {"formation_energy_eV_per_atom": -0.243, "energy_above_hull_meV_per_atom": 57, "cohesive_energy_eV_per_atom": 4.82, "band_gap_eV": 0.0, "states_at_fermi_level_per_eV_per_atom": 0.5, "unenhanced_sommerfeld_coefficient_mJ_per_K2_per_mol_of_atoms": 1.17, "density_g_per_cm3": 6.46, "volume_Å3_per_atom": 14.58, "magnetic_order": "antiferromagnetic", "kind_of_order_is_decided_in_this_method": true, "net_moment_μB_per_formula_unit": 0.0, "dimensions_of_bonding": 3, "is_polar": false, "nearest_neighbours_Å": {"Fe–Fe": 2.46, "Fe–Si": 2.48, "Y–Fe": 2.88}, "neighbours": {"Y": "14 Fe (2 at 2.88, 4 at 2.92 and 8 at 3.21 Å) and 4 Si at 3.21 Å", "Fe1": "6 Fe (4 at 2.46 and 2 at 2.52 Å), 2 Si at 2.52 Å and 4 Y at 3.21 Å [icosahedron]", "Fe2": "7 Fe (4 at 2.46, 2 at 2.89 and 1 at 2.95 Å), 2 Si at 2.48 Å and 3 Y (1 at 2.88 and 2 at 2.92 Å)", "Si": "8 Fe (4 at 2.48 and 4 at 2.52 Å) and 4 Y at 3.21 Å [icosahedron]"}, "shortest_distances_of_other_pairs_Å": {"Y–Y": 3.98, "Si–Si": 3.98}, "lowest_mixture_of_other_formulas": [{"formula": "Fe", "share_of_atoms": 0.667}, {"formula": "YSi", "space_group": "Cmcm", "share_of_atoms": 0.333, "formation_energy_eV_per_atom": -0.9, "structure_is_from": "the Materials Project"}], "energy_above_that_mixture_meV_per_atom": 57}, "notes_on_the_results": {"notes": ["The relaxed crystal is itself among the listed phases, one built by analogy with a form of YNi₄Si."]}, "run_times": {"relaxation_and_ground_state": ["The learned potential PET-OMat, first guess at the structure, which DFT may not use (6 atoms): 7 s on 4 vCPUs (Intel Xeon).", "r²SCAN single point, 16 runs: from 9 s (6 atoms, 120 k-points, spin-polarised) to 41 s (12 atoms, 240 k-points, spin-polarised, light settings) on 4 vCPUs (AMD EPYC), summing to 6.0 min.", "r²SCAN single point, 13 runs (12 atoms, spin-polarised): from 6 s (288 k-points, light settings) to 19 s (528 k-points) on 16 vCPUs (AMD EPYC), summing to 3.1 min.", "r²SCAN relaxation, 5 runs (spin-polarised): from 13 s (6 atoms, 1,056 k-points, 4 steps) to 20 s (12 atoms, 210 k-points, 6 steps) on 16 vCPUs (AMD EPYC), summing to 83 s.", "r²SCAN single point (6 atoms, 480 k-points, spin-polarised, light settings): 4.0 min on 4 vCPUs (AMD EPYC).", "r²SCAN single point with band energies (12 atoms, 528 k-points, bands at 236 k-points, spin-polarised): 35 s on 16 vCPUs (AMD EPYC).", "Together these used 2.0 vCPU-hours."]}}